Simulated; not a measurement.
{"formula": "Zr3N4", "space_group": "Fd-3m", "property": "Seebeck coefficient against doping and temperature", "of": {"carriers": "electrons"}, "method": {"name": "Boltzmann equation at a constant relaxation time, on HSE06's bands with spin–orbit coupling, as our own script fitted them to its levels and r²SCAN's", "program": "The DFT code and BoltzTraP2 26.3.1", "known_error": "In our tests on 16 doped crystals with gaps under 1 eV in r²SCAN, it missed 66 measured coefficients by 20 μV/K in the median, and nine in ten by under 70."}, "notes": ["BoltzTraP2 interpolated the bands from 110 k-points that symmetry leaves distinct, and misses further points near the edges by about 2 meV.", "Each mass is that of one parabolic band with as many electrons and the same conductivity or Seebeck coefficient.", "While one sign of carrier conducts, the coefficient depends on how the relaxation time changes with energy, and not on its length. The second set of values has scattering in proportion to the density of states, which in doped crystals missed measurements by more, nearly always falling short, and sometimes had the wrong sign.", "The highest power factor is sought among the dopings of 10¹⁷ to 10²¹ per cm³ that give the coefficient the carriers' own sign, and leave the Fermi level within 0.5 eV of the gap.", "Doping only moves the Fermi level in the static crystal's bands, which is crude at 10²¹ per cm³. Phonon drag and polarons are left out, and whether the crystal can be so doped or so heated isn't calculated."], "caution": "Some of these results are doubtful; see the notes after them.", "structure": {"origin_choice": 2, "cell": {"a": 9.138}, "sites": [["Zr", "8a", 0.125, 0.125, 0.125], ["Zr", "16d", 0.5, 0.5, 0.5], ["N", "32e", 0.2579, 0.2579, 0.2579]], "relaxed_in": "r²SCAN", "starting_structure": "a calculated one from the Materials Project"}, "values": {"net_doping_per_cm3": [1e+18, 1e+19, 1e+20, 1e+21], "seebeck_coefficient_microvolt_per_K": {"300 K": [-424, -231, -82, null], "600 K": [-516, -320, -143, null], "900 K": [-571, -374, -188, null]}, "seebeck_coefficient_with_scattering_by_density_of_states_microvolt_per_K": {"300 K": [-376, -187, -52, null], "600 K": [-465, -270, -101, null], "900 K": [-518, -321, -140, null]}, "conductivity_over_relaxation_time_1e18_per_ohm_m_s": {"300 K": [0.084, 0.83, 7.7, null], "600 K": [0.079, 0.79, 7.5, null], "900 K": [0.075, 0.75, 7.3, null]}, "undoped_seebeck_coefficient_microvolt_per_K": {"900 K": -338}, "undoped_seebeck_coefficient_with_scattering_by_density_of_states_microvolt_per_K": {"900 K": -859}, "undoped_conductivity_over_relaxation_time_1e18_per_ohm_m_s": {"900 K": 0.00082}, "undoped_carriers_of_each_sign_per_cm3": {"900 K": 7600000000000000.0}, "fermi_level_above_the_conduction_band_bottom_eV": {"300 K": [-0.06, 0.0, 0.12, null], "600 K": [-0.18, -0.06, 0.1, null], "900 K": [-0.32, -0.14, 0.07, null]}, "conductivity_mass_in_electron_masses": {"300 K": [0.34, 0.34, 0.37, null], "600 K": [0.36, 0.36, 0.37, null], "900 K": [0.37, 0.37, 0.39, null]}, "seebeck_mass_in_electron_masses": {"300 K": [0.58, 0.58, 0.61, null], "600 K": [0.6, 0.6, 0.61, null], "900 K": [0.61, 0.61, 0.62, null]}, "highest_power_factor_over_relaxation_time_1e10_W_per_m_K2_s": {"300 K": 5.4, "600 K": 15, "900 K": 27}, "doping_at_that_power_factor_per_cm3": {"300 K": 4e+19, "600 K": 1e+20, "900 K": 2e+20}, "seebeck_coefficient_at_that_power_factor_microvolt_per_K": {"300 K": -133, "600 K": -133, "900 K": -137}, "gap_of_these_bands_eV": 1.59}, "ground_state": {"method": "r²SCAN", "program": "dft", "energy_above_hull_meV_per_atom": 43, "magnetic_order": "none"}, "notes_on_the_results": {"notes": ["The bands are r²SCAN's, corrected by a fit to HSE06's own levels at 34 k-points. Near the edges the fit misses a point that is left out of it by about 2 meV, on average.", "The bands have a gap of 1.59 eV, against a gap of 0.97 eV in r²SCAN with spin–orbit coupling.", "Within 0.3 eV of their bottom, the conduction bands have minima at Γ (one valley, shared by 2 bands).", "The undoped values hang on the gap, and the coefficient above all on the assumption that electrons and holes have the same relaxation time. At 900 K they hold only for a perfect crystal, since a real one's defects can outnumber so few carriers. At 900 K the coefficient can be tens of μV/K off, since the sums count no state over 18 kT from the Fermi level. At 300 and 600 K the gap is too wide for the sums to give them.", "A null Seebeck coefficient at one doping is where the Fermi level would lie over 0.5 eV beyond the gap, which wasn't calculated.", "The remaining notes are on the crystal's structure and ground state.", "The crystal lies 43 meV per atom above another structure of this formula, one from the Materials Project in space group Pnma.", "At its size, the gap in r²SCAN is typically 20 to 40% too narrow, by our tests, and can be under half the real one."]}, "run_times": {"this_property": ["r²SCAN+SOC single point with band energies, 7 runs (14 atoms, 5×5×5 k-mesh): from 3 s (bands at 6 k-points) to 17 s (bands at 67 k-points) on 16 vCPUs, summing to 75 s.", "Gaussian-process model of a hybrid's correction to the bands, 3 runs: 1 to 2 s each on 4 vCPUs (AMD EPYC), summing to 4 s.", "HSE06+SOC single point with band energies, 2 runs (14 atoms, 3×3×3 k-mesh, light settings): 1.8 min (bands at 18 k-points) and 2.4 min (bands at 12 k-points) on 16 vCPUs (Intel Xeon).", "BoltzTraP2, band interpolation and Boltzmann transport (14 atoms, 8 bands, 110 irreducible k-points): 6 s on 4 vCPUs (AMD EPYC).", "BoltzTraP2, band interpolation and search for valleys (14 atoms, 8 bands, 110 irreducible k-points): 7 s on 4 vCPUs (AMD EPYC).", "Together these used 88 vCPU-minutes."]}}